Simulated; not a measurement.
{"formula": "Cu2MgSnS4", "space_group": "I-42m", "property": "point defect", "of": {"defect": "N on S's site"}, "method": {"name": "HSE06 supercell at one k-point, with the atoms held where r²SCAN left them after a search in PBEsol, and corrected for its size", "program": "VASP 6.6.1, with our DFT code for the band gap and the permittivities, and pydefect 0.10.1 for the correction"}, "notes": ["Charges from +1 to −1 were calculated, in a supercell of 48 atoms whose images lie 10.3 Å apart. There, at one mean-value k-point, away from Γ, VASP relaxed ten defect structures with PBEsol, and then, with r²SCAN, the best at each charge that the defect held. A relaxation stops, often at its first step in the second functional, once it is predicted to gain under 4 meV more in the first or 8 meV in the second, and that gain is counted. One that runs out of steps may have up to 50 meV left. The size correction (after Kumagai and Oba) uses a static permittivity of 9.9 to 10.2 by axis.", "Only the nearest neighbours are listed, so longer bonds may be left out.", "The remaining notes are on the crystal's structure and ground state.", "r²SCAN puts Cu's and Ag's filled d levels too high, so such a compound's gap is typically 0.6 to 1.1 eV too narrow, and can close."], "caution": "Some of these results are doubtful; see the notes after them.", "values": {"host_band_gap_eV": 1.48, "stable_charges": [0, -1], "transition_levels": [{"charges": "0/-1", "above_valence_band_eV": null, "below_conduction_band_eV": null}]}, "structure": {"cell": {"a": 5.523, "c": 10.813}, "sites": [["Cu", "4d", 0, 0.5, 0.25], ["Mg", "2a", 0, 0, 0], ["Sn", "2b", 0, 0, 0.5], ["S", "8i", 0.2484, 0.2484, 0.3641]], "relaxed_in": "r²SCAN", "starting_structure": "a calculated one, made by putting other elements into a structure from the Materials Project or the Crystallography Open Database and relaxing it with the learned potential PET-OMat"}, "ground_state": {"method": "r²SCAN", "program": "our DFT code", "energy_above_hull_meV_per_atom": 19, "magnetic_order": "none"}, "notes_on_the_results": {"notes": ["VASP then ran HSE06 on two of the defect's structures and on the perfect cell, with the atoms held. Those are the states that were stable in r²SCAN or might become so, and the hybrid hasn't tested any other charge. The valence-band top is the perfect cell's highest level, moved by r²SCAN's step from its k-point to the true top, and the gap of 1.5 eV is HSE06's by our DFT code. These values leave out spin–orbit coupling, which narrows the ground state's gap by 0.03 eV.", "A carrier that is widely spread in r²SCAN isn't shown to be localised in the hybrid. In so small a cell its exchange with itself and the size correction then make its level too deep, so that isn't settled. In our tests such acceptors came out 0.15 to 0.35 eV deeper than measured.", "As the Fermi level rises through the gap, the defect's charge goes from 0 to −1. (0/−1) isn't settled, and came out 0.56 eV above the valence-band top and 0.92 eV below the conduction-band bottom. No positive state was found to be stable in the gap.", "Counting from the valence-band top, the study from r²SCAN's energies, in the same gap, has (0/−1) at 0.21 eV.", "At a charge of −1, it has 2 Cu at 1.98 Å, 1 Mg at 2.02 Å and 1 Sn at 2.02 Å, where S had 2 Cu at 2.31 Å, 1 Sn at 2.43 Å and 1 Mg at 2.45 Å. At a charge of 0, with one unpaired electron and 71% of the atoms' spin on two Cu and one N, it has 2 Cu at 1.97 Å, 1 Sn at 2.03 Å and 1 Mg at 2.04 Å, where S had 2 Cu at 2.31 Å, 1 Sn at 2.43 Å and 1 Mg at 2.45 Å."], "on_the_method": {"known_error": "Only two deep acceptors' levels were checked, which were 0.06 and 0.13 eV deeper than measured."}}, "run_times": {"this_property": ["Our DFT code, HSE06 single point with band energies (8 atoms, 5×5×5 k-mesh, bands at 1 k-point): 47 s on 16 vCPUs (AMD EPYC).", "Our DFT code, r²SCAN single point with band energies (8 atoms, 147 k-points, bands at 4 k-points): 9 s on 4 vCPUs (AMD EPYC).", "Our DFT code, r²SCAN DFPT Γ-point phonons, permittivity and Born charges with their ground state (8 atoms, 245 k-points, 980-point k-mesh for the density and further k-points of its own for the field's response): 80 s on 16 vCPUs (AMD EPYC).", "pydefect, finite-size charge corrections, 10 runs: 1 to 2 s each on 4 vCPUs, summing to 15 s.", "Its runs, timed or not, include those on the perfect crystal, and the semilocal search for the defect's structures."]}}